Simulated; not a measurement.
{"formula": "Mg3Bi", "space_group": "I4/mmm", "property": "plasma frequency and Fermi velocity", "method": {"name": "r²SCAN", "program": "The DFT code and BoltzTraP2 26.3.1", "known_error": "In our tests on 28 metals, its plasma frequencies missed the measured ones by 13% in the median and were mostly too high, most of all in the magnets Fe and FeSn, at 1.7 and 2.6 times the measured."}, "notes": ["BoltzTraP2 interpolated the bands from 528 irreducible k-points. The sums over the Fermi surface are at 300 K, without spin–orbit coupling. The plasma frequency is Drude's, unscreened. All electrons are taken to have one mean free path λ, which isn't calculated. Correlations that make electrons heavier are left out."], "caution": "The crystal's structure or ground state is in some doubt; see the notes after the results.", "values": {"plasma_frequency_eV": 7.04, "rms_fermi_velocity_1e5_m_per_s": 11.3, "resistivity_times_mean_free_path_1e-16_ohm_m2": 11.5, "lowest_plasma_frequency_eV": 6.58, "highest_plasma_frequency_eV": 7.89, "resistivity_times_mean_free_path_along_best_axis_1e-16_ohm_m2": 9.53, "resistivity_times_mean_free_path_along_worst_axis_1e-16_ohm_m2": 12.8}, "structure": {"cell": {"a": 4.446, "c": 9.752}, "sites": [["Mg", "2a", 0, 0, 0], ["Mg", "4d", 0, 0.5, 0.25], ["Bi", "2b", 0, 0, 0.5]], "relaxed_in": "r²SCAN", "starting_structure": "a calculated one from the Alexandria database"}, "ground_state": {"method": "r²SCAN", "program": "dft", "energy_above_hull_meV_per_atom": 116, "magnetic_order": "none"}, "notes_on_the_results": {"notes": ["The plasma frequency is 6.58 eV in the ab plane and 7.89 along c, with a root mean square of 7.04. On their own k-mesh, these sums have 0.36 states per eV and atom at the Fermi level.", "The resistivity times λ is 12.8 × 10⁻¹⁶ Ω m² in the ab plane and 9.53 along c, with a harmonic mean of 11.5.", "The remaining notes are on the crystal's structure and ground state.", "Another structure of this formula, one from the Materials Project in space group Pm-3m, lies 23 meV per atom below the crystal."]}, "run_times": {"this_property": ["r²SCAN single point with band energies, 5 runs (4 atoms, 512 k-points): from 5 s (bands at 89 k-points) to 23 s (bands at 320 k-points) on 4 vCPUs, summing to 72 s.", "BoltzTraP2, band interpolation and Boltzmann transport, 3 runs (4 atoms, 4 bands): from 6 s (180 irreducible k-points) to 9 s (528 irreducible k-points) on 4 vCPUs (AMD EPYC), summing to 22 s.", "Together these used 6.3 vCPU-minutes."]}}